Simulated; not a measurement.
{"material": "4 layers of MoS₂, stacked as AbA CaC AbA BcB", "series": ["4 layers of MoS₂: the stacking changes"], "method": "Plane-wave PAW DFT in VASP, with static nuclei and a dipole correction, for a free-standing stack. It's relaxed in r²SCAN+rVV10 at 380 eV and 12×12 k-points, and again in each of rev-vdW-DF2, optB86b-vdW and LDA, on that method's own lattice. The lattice is the lone layer's. HSE06-D3(BJ) gives single points on the r²SCAN+rVV10 structures, at 350 eV and 6×6 k-points. Levels are generalised Kohn–Sham ones, on the mesh and the lines of symmetry, or for HSE06 on its mesh and at the main method's edges and valleys. Spin–orbit coupling is left out unless it's named, and starts with spin were tried in r²SCAN+rVV10. Each layer's type of structure is assumed, and it may never have been made in that form. The stacking is chosen, and keeps its threefold symmetry. It needn't be the lowest. The FFT grids are set by hand, so that compared runs share them, and VASP warns wherever one is under its accurate size.", "definitions": "A stacking's letters are its planes' sites from the bottom, with capitals for the anions and a space between layers. Two layers are parallel if the sites run the same way from the first plane of each to its second. The binding energy is against the layers alone on the same lattice, per area of one interface, and a spacing is between the facing planes of atoms. The potential's step is the electrostatic potential in the vacuum above less that below, and so is positive where the dipole points up. An electron's vacuum level is that much higher below than above. The polarisation is the dipole per area, which is ε₀ times the step. The moved electrons are those that cross the middle of a gap as the layers are put together.", "known_errors": ["Against measurements, r²SCAN+rVV10's mean absolute error, as a share of their mean, is 16% for the steps of BN's and four dichalcogenides' parallel stacks of 2 to 6 layers (chiefly Wang et al., arXiv:2108.07659, and Cao et al., arXiv:2407.20303; 14 values, mostly too low; 18% in changes between like cases, with 13 of 16 the right way; mark met); 0.3% for hexagonal layers' lattice constants, against their bulk crystals' (11 values, mostly too high; 2.2% in changes between like cases, with 53 of 53 the right way; mark met); 1.6% for the distances between layers' middles, against their bulk crystals' (13 values, mostly too high; 3.4% in changes between like cases, with 67 of 67 the right way; mark met). The marks are our own, and were set beforehand.", "r²SCAN+rVV10's steps are 10% off measured ones in bilayers and 20% in thicker stacks, for BN and dichalcogenides. It puts MoS₂'s above those of WS₂, MoSe₂ and WSe₂, where the one study of all four puts it lowest.", "The LDA has no long-range dispersion. Its binding energies in an early sample of bilayers differ from r²SCAN+rVV10's by 34% (144 cases, mostly below, and 50% at worst).", "Band edges and gaps weren't checked against measurements. These methods' gaps, HSE06's included, are usually under a free layer's quasiparticle gap."], "layers": [{"layer": "MoS₂", "structure": "trigonal prismatic (H)", "r²SCAN+rVV10": {"own_lattice_constant_A": 3.171, "strain_percent": 0.0, "size_of_its_own_step_V": 0.0}}], "each_layer_against_the_one_below": ["parallel", "parallel", "parallel"], "lattice_constant_A": {"r²SCAN+rVV10": 3.171, "rev-vdW-DF2": 3.163, "optB86b-vdW": 3.161, "LDA": 3.12}, "binding_energy_meV_per_A2": {"r²SCAN+rVV10": 22.04, "LDA": 12.63}, "spacings_from_the_bottom_A": {"r²SCAN+rVV10": [3.103, 3.096, 3.103], "rev-vdW-DF2": [3.02, 3.018, 3.019], "optB86b-vdW": [3.037, 3.036, 3.037], "LDA": [2.893, 2.898, 2.891]}, "potential's_step_mV": {"r²SCAN+rVV10": -55.8, "rev-vdW-DF2": -63.1, "optB86b-vdW": -59.6, "LDA": -82.9, "HSE06-D3(BJ)": -51.2}, "methods_agree_on_its_sign": "yes", "polarisation_pC_per_m": {"r²SCAN+rVV10": -0.494, "rev-vdW-DF2": -0.559, "optB86b-vdW": -0.528, "LDA": -0.734, "HSE06-D3(BJ)": -0.453}, "rise_of_the_mean_potential_at_the_atoms_from_each_layer_to_the_next_mV": {"r²SCAN+rVV10": [61.5, -55.2, -62.1], "rev-vdW-DF2": [70.1, -61.9, -71.2], "rev-vdW-DF2 with spin–orbit coupling": [70.0, -61.8, -71.2], "optB86b-vdW": [65.5, -58.4, -66.7], "LDA": [94.8, -81.3, -96.3], "HSE06": [56.0, -50.5, -56.6]}, "electrons_moved_up_across_each_gap_1e12_per_cm2": {"r²SCAN+rVV10": [-1.8, 1.78, 1.77]}, "gap_eV": {"r²SCAN+rVV10": 1.108, "rev-vdW-DF2": 0.984, "rev-vdW-DF2 with spin–orbit coupling": 0.955, "optB86b-vdW": 1.016, "LDA": 0.848, "HSE06": 1.52}, "valence_and_conduction_edges_against_the_vacuum_above_eV": {"r²SCAN+rVV10": [-5.606, -4.498], "rev-vdW-DF2": [-5.621, -4.637], "rev-vdW-DF2 with spin–orbit coupling": [-5.618, -4.663], "optB86b-vdW": [-5.589, -4.573], "LDA": [-5.532, -4.685], "HSE06": [-5.839, -4.319]}, "their_places": {"r²SCAN+rVV10": ["Γ, with 7%, 31%, 45% and 16% on the layers from the bottom", "K, with 0%, 100%, 0% and 0% on the layers from the bottom"], "rev-vdW-DF2 with spin–orbit coupling": ["Γ, with 6%, 29%, 46% and 18% on the layers from the bottom", "0.56 of the way from Γ to K, with 16%, 48%, 29% and 7% on the layers from the bottom"], "HSE06": ["Γ, with 8%, 32%, 45% and 16% on the layers from the bottom", "K, with 0%, 100%, 0% and 0% on the layers from the bottom"]}, "r²SCAN+rVV10_structure": {"cell_A": [[2.7463, -1.5856, 0.0], [2.7463, 1.5856, 0.0], [0.0, 0.0, 37.0]], "fractional_positions": {"S": "0.0000 0.0000 0.2058; 0.0000 0.0000 0.2901; 0.6667 0.6667 0.3739; 0.6667 0.6667 0.4582; 0.0000 0.0000 0.5418; 0.0000 0.0000 0.6261; 0.3333 0.3333 0.7099; 0.3333 0.3333 0.7942", "Mo": "0.3333 0.3333 0.2479; 0.0000 0.0000 0.4160; 0.3333 0.3333 0.5839; 0.6667 0.6667 0.7521"}}, "run_times": ["r²SCAN+rVV10 relaxation in VASP, 3 runs (3 atoms): 91 to 117 s each on 8 vCPUs (AMD EPYC).", "r²SCAN+rVV10 relaxation in VASP (12 atoms): 421 s on 16 vCPUs (AMD EPYC).", "r²SCAN+rVV10 single point and bands in VASP (12 atoms): 295 s on 32 vCPUs (AMD EPYC).", "rev-vdW-DF2 relaxation in VASP, 3 runs (3 to 12 atoms): 54 to 523 s each on 8 vCPUs (AMD EPYC).", "rev-vdW-DF2 single point and bands in VASP (12 atoms): 140 s on 16 vCPUs (Intel Xeon).", "rev-vdW-DF2 single point and bands with spin–orbit coupling in VASP (12 atoms): 840 s on 32 vCPUs (AMD EPYC).", "optB86b-vdW relaxation in VASP, 3 runs (3 to 12 atoms): 58 to 541 s each on 8 vCPUs (AMD EPYC).", "optB86b-vdW single point and bands in VASP (12 atoms): 139 s on 16 vCPUs (AMD EPYC).", "LDA relaxation in VASP, 3 runs (3 to 12 atoms): 29 to 335 s each on 8 vCPUs (AMD EPYC).", "LDA single point and bands in VASP (12 atoms): 94 s on 16 vCPUs (Intel Xeon).", "r²SCAN+rVV10 single points with spin in VASP (12 atoms): 562 s on 16 vCPUs (Intel Xeon).", "r²SCAN+rVV10 single points of the layers, together and alone, in VASP (12 atoms): 333 s on 16 vCPUs (AMD EPYC).", "HSE06-D3(BJ) single point in VASP (12 atoms): 1,849 s on 32 vCPUs (AMD EPYC)."]}